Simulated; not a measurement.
{"material": "amorphous SiO₂/largely crystalline HfO₂ with an oxide layer of 75% Nb and 25% Sn", "family": "dipole layers between amorphous silica and largely crystalline hafnia", "design": {"dopant": "Nb", "codopant": "Sn", "share": 25}, "added_cations_1e14_per_cm2": {"Nb": 5.44, "Sn": 1.81}, "method": "Learned potentials made this structure. NEP89 quenched the two films, and PET-MAD relaxed them, and then, with every mass set to 25 u, melted the middle of the stack at 5000 K, held it at 3200 K for 4.5 ps, cooled it to 1400 K in 9 ps and then to 100 K, and relaxed it. r²SCAN at 500 eV (PAW, Γ point, dipole correction) then relaxed it for up to 12 steps, towards 0.12 eV/Å. Atoms tagged 0 stayed where the potentials put them, and those tagged 2 moved as one body. The undoped stacks' and crystalline oxides' values were calculated beforehand in the DFT code, with the same PAW files. A threshold shift is the vacuum step of a blank, which is the same stack with a layer of HfO₂, less this stack's.", "check_against_measurements": "This method missed its check: for six elements, differences between mean shifts were 0.32 V off, where 0.25 was allowed and predicting no change gives 0.44. That supports a large change's direction, and not its size. The other quantities are unchecked. No measured shift was compared for Nb. No measured shift was compared for Sn.", "limits": "There is no silicon channel, gate metal or fixed charge, and the layer was put at the interface by hand. The potentials have no explicit long-range electrostatics. PET-MAD's energies favour large dipoles more than r²SCAN's do, so it probably exaggerates differences between layers. The slab's free faces can set its gap. The melt's height is fixed by an assumed volume for each oxide, which the added thickness mostly repeats.", "note": "This is one small glass. Its step scatters from glass to glass by 0.6 to 1.2 V, depending on the layer, so only the mean of many is a prediction. A state's shares are as the DFT code divides it among the atoms, and another division would give other shares.", "zero_of_the_shifts": "The blank only adds HfO₂ to HfO₂, which should shift nothing, yet its vacuum step lies 0.26 ± 0.05 V from that of the stack with no layer, for an unknown cause. So the zero of these shifts is unsure by about that much, and those from the blank were mostly more negative than the measured ones. This layer's mean shift is negative from the blank and positive from the stack with no layer, so the calculation doesn't show which way it moves a threshold.", "threshold_shift_of_all_cells_V": {"mean": -0.261, "standard_error": 0.077, "cells": 123, "mean_from_the_stack_with_no_layer": 0.012}, "r2SCAN": {"vacuum_step_hafnia_less_silica_eV": -2.211, "slab_gap_eV": 3.335, "highest_filled_state_shares": {"O": 0.94, "Si": 0.01, "Hf": 0.04, "Nb": 0.01, "Sn": 0.0}, "lowest_empty_state_shares": {"O": 0.35, "Si": 0.0, "Hf": 0.02, "Nb": 0.55, "Sn": 0.08}, "threshold_shift_V": 0.42, "largest_force_left_eV_per_angstrom": 0.096, "dopants": {"Nb": {"effective_coordination_number": 4.8, "oxygen_bond_angstrom": 1.936, "share_of_its_oxygens_on_Si": 0.08, "share_of_its_oxygens_on_Hf": 0.58}, "Sn": {"effective_coordination_number": 5.4, "oxygen_bond_angstrom": 2.035, "share_of_its_oxygens_on_Si": 0.18, "share_of_its_oxygens_on_Hf": 0.45}}, "Si_O_Si_bridges": 44, "oxygens_on_one_Si": 8, "O_O_bonds": 0}, "structure_from_the_learned_potentials": {"cell_angstrom": [10.5, 10.5, 30.0], "elements": "O O Si O Si O Si O O O O Si O Si O O Si O O O O O O Si O O O O Si O O O Si Si Si O O Si O O Si O Si O O Si Si O O Si O Si Si O Si Si O O O O O O O O O O O Si O O Si Si Hf O O Hf O Hf Hf O O O O O O Hf O Hf O O O O O Hf Hf O Hf Hf O O Hf Hf O O Hf Hf Hf O O Hf O Hf O O O O O O Hf Hf O O O Hf O Hf O O O O O O O O O O O O Hf O O O Hf Hf O Nb O O O O Nb Nb O O O Sn O O O O O Sn O O Nb O O O Nb Nb O", "tags": "111000110001001010101111110011110111101001001100010100001011100110110101222222112212222211212222122111211211212111222212121211211121111121121121111111111111111111111111111", "positions_angstrom": [[7.365, 3.234, 10.764], [3.269, 5.036, 10.255], [0.597, 6.183, 11.043], [10.055, 2.446, 9.156], [4.059, 4.326, 6.206], [10.076, 6.903, 7.998], [4.353, 5.608, 11.305], [8.274, 1.427, 12.532], [9.13, 8.247, 6.119], [6.52, 6.773, 7.961], [8.006, 0.011, 6.051], [4.267, 8.575, 10.752], [5.602, 4.932, 6.14], [1.937, 6.441, 5.898], [1.237, 7.258, 9.956], [5.473, 0.71, 6.788], [7.071, 7.466, 14.153], [7.048, 4.171, 8.193], [7.392, 6.987, 12.623], [9.766, 10.467, 7.904], [8.977, 0.345, 10.308], [5.697, 8.26, 10.135], [3.465, 9.311, 9.517], [3.064, 0.406, 9.476], [4.933, 3.216, 9.392], [9.813, 6.94, 11.661], [3.003, 5.303, 5.36], [2.064, 6.485, 7.523], [9.069, 0.173, 11.89], [9.138, 3.968, 12.812], [2.05, 3.116, 9.289], [6.933, 3.431, 13.525], [3.913, 1.186, 6.633], [8.42, 7.706, 11.562], [6.34, 3.981, 9.714], [4.249, 9.545, 12.048], [8.406, 1.344, 17.298], [9.46, 9.825, 6.414], [5.82, 5.309, 10.575], [7.665, 1.368, 8.246], [1.809, 9.397, 6.156], [8.069, 7.671, 9.973], [6.841, 5.403, 7.138], [6.835, 9.361, 8.165], [8.455, 9.22, 12.159], [0.625, 3.285, 10.036], [6.793, 7.977, 9.02], [0.389, 10.054, 5.63], [3.007, 0.001, 5.923], [4.13, 0.668, 12.069], [3.948, 2.685, 5.914], [3.455, 3.895, 9.153], [1.074, 7.456, 8.359], [0.328, 6.162, 5.593], [9.141, 1.09, 8.92], [9.542, 6.713, 6.471], [2.63, 1.022, 12.64], [3.537, 4.511, 7.687], [4.119, 1.1, 10.503], [5.359, 1.308, 12.822], [0.194, 4.827, 10.215], [3.166, 1.264, 8.078], [1.465, 8.93, 7.718], [0.778, 2.584, 11.502], [3.876, 7.159, 11.395], [2.218, 7.992, 5.394], [10.49, 2.56, 17.911], [7.945, 3.007, 12.282], [8.254, 5.712, 6.358], [1.612, 0.479, 10.212], [6.946, 0.243, 7.294], [1.299, 1.064, 11.716], [9.753, 8.839, 24.203], [2.75, 2.342, 22.634], [7.998, 4.746, 24.629], [8.002, 0.932, 23.114], [9.748, 2.344, 22.631], [4.5, 0.932, 23.117], [5.936, 5.227, 20.243], [7.989, 9.845, 21.049], [2.75, 7.59, 22.617], [1.001, 9.984, 24.635], [4.919, 7.27, 16.67], [8.004, 9.988, 24.635], [9.752, 5.062, 22.815], [6.252, 8.841, 24.207], [6.25, 10.316, 22.825], [1.003, 6.177, 23.097], [4.091, 5.007, 15.452], [8.17, 8.373, 14.849], [4.498, 9.987, 24.64], [1.018, 0.1, 21.054], [9.756, 7.59, 22.615], [2.752, 3.595, 24.215], [6.251, 3.598, 24.21], [7.999, 2.302, 24.586], [2.51, 5.367, 13.94], [9.75, 3.596, 24.213], [9.753, 10.316, 22.819], [7.364, 4.84, 18.393], [0.992, 4.275, 17.206], [8.445, 6.478, 19.02], [4.503, 2.3, 24.591], [4.52, 10.033, 20.66], [6.236, 9.044, 20.536], [1.001, 0.931, 23.113], [9.816, 4.079, 20.873], [9.976, 7.607, 19.817], [1.001, 7.541, 24.573], [9.903, 9.407, 20.738], [1.002, 4.74, 24.631], [1.302, 6.737, 19.249], [2.179, 8.452, 19.513], [3.035, 1.972, 19.885], [6.251, 5.063, 22.809], [8.004, 7.548, 24.568], [6.246, 2.343, 22.63], [2.753, 5.06, 22.817], [2.659, 10.417, 19.899], [8.002, 6.181, 23.095], [1.014, 5.666, 21.042], [4.503, 4.744, 24.631], [5.594, 8.167, 14.144], [2.751, 8.838, 24.205], [9.233, 4.072, 16.407], [9.711, 7.694, 15.972], [0.997, 2.297, 24.588], [6.63, 7.238, 19.703], [0.926, 3.039, 20.869], [2.227, 4.87, 18.955], [6.253, 7.593, 22.616], [9.868, 10.286, 18.987], [6.48, 2.38, 18.482], [1.867, 0.327, 18.002], [1.1, 1.336, 15.776], [4.452, 6.156, 21.029], [4.505, 7.547, 24.568], [4.544, 1.057, 17.625], [2.601, 3.974, 20.798], [2.751, 10.315, 22.821], [3.473, 9.892, 15.773], [4.723, 3.64, 20.49], [4.502, 6.179, 23.096], [8.577, 4.705, 14.615], [4.138, 4.963, 12.767], [6.529, 0.708, 17.488], [1.48, 5.792, 12.33], [8.639, 2.771, 19.926], [6.932, 6.012, 15.011], [4.915, 4.829, 18.224], [2.842, 1.267, 16.248], [8.48, 3.198, 18.117], [1.435, 4.418, 15.306], [2.724, 7.247, 14.639], [9.764, 6.207, 14.65], [4.37, 2.832, 18.62], [10.299, 9.592, 16.323], [6.323, 0.599, 15.63], [3.818, 2.156, 14.957], [0.708, 6.476, 17.317], [2.754, 2.961, 17.297], [5.742, 2.198, 14.528], [6.31, 3.562, 16.014], [8.004, 5.46, 20.98], [4.128, 8.228, 15.314], [0.116, 0.197, 12.389], [6.554, 9.757, 18.62], [9.875, 4.873, 18.97], [5.513, 5.257, 16.439], [0.017, 0.57, 17.43], [8.393, 7.308, 17.304]]}, "structure_after_r2SCAN": {"cell_angstrom": [10.5, 10.5, 30.0], "elements": "O O Si O Si O Si O O O O Si O Si O O Si O O O O O O Si O O O O Si O O O Si Si Si O O Si O O Si O Si O O Si Si O O Si O Si Si O Si Si O O O O O O O O O O O Si O O Si Si Hf O O Hf O Hf Hf O O O O O O Hf O Hf O O O O O Hf Hf O Hf Hf O O Hf Hf O O Hf Hf Hf O O Hf O Hf O O O O O O Hf Hf O O O Hf O Hf O O O O O O O O O O O O Hf O O O Hf Hf O Nb O O O O Nb Nb O O O Sn O O O O O Sn O O Nb O O O Nb Nb O", "tags": "111000110001001010101111110011110111101001001100010100001011100110110101222222112212222211212222122111211211212111222212121211211121111121121121111111111111111111111111111", "positions_angstrom": [[7.365, 3.218, 10.723], [3.287, 5.087, 10.221], [0.583, 6.202, 11.016], [10.055, 2.446, 9.156], [4.059, 4.326, 6.206], [10.076, 6.903, 7.998], [4.374, 5.622, 11.282], [8.242, 1.46, 12.538], [9.13, 8.247, 6.119], [6.52, 6.773, 7.961], [8.006, 0.011, 6.051], [4.278, 8.594, 10.759], [5.602, 4.932, 6.14], [1.937, 6.441, 5.898], [1.241, 7.278, 9.952], [5.473, 0.71, 6.788], [7.008, 7.613, 14.079], [7.048, 4.171, 8.193], [7.384, 7.007, 12.599], [9.766, 10.467, 7.904], [8.974, 0.37, 10.315], [5.71, 8.281, 10.145], [3.464, 9.321, 9.529], [3.037, 0.409, 9.474], [4.927, 3.223, 9.402], [9.809, 6.967, 11.644], [3.003, 5.303, 5.36], [2.064, 6.485, 7.523], [9.033, 0.199, 11.896], [9.118, 4.021, 12.732], [2.058, 3.125, 9.32], [6.889, 3.533, 13.437], [3.913, 1.186, 6.633], [8.416, 7.728, 11.535], [6.338, 3.984, 9.7], [4.248, 9.586, 12.042], [8.184, 1.591, 17.126], [9.46, 9.825, 6.414], [5.842, 5.319, 10.562], [7.665, 1.368, 8.246], [1.809, 9.397, 6.156], [8.077, 7.668, 9.951], [6.841, 5.403, 7.138], [6.835, 9.361, 8.165], [8.406, 9.244, 12.121], [0.617, 3.292, 10.038], [6.793, 7.977, 9.02], [0.389, 10.054, 5.63], [3.007, 0.001, 5.923], [4.085, 0.703, 12.06], [3.948, 2.685, 5.914], [3.456, 3.908, 9.156], [1.074, 7.456, 8.359], [0.328, 6.162, 5.593], [9.141, 1.09, 8.92], [9.542, 6.713, 6.471], [2.582, 1.006, 12.643], [3.537, 4.511, 7.687], [4.066, 1.133, 10.5], [5.282, 1.406, 12.809], [0.19, 4.839, 10.201], [3.166, 1.264, 8.078], [1.465, 8.93, 7.718], [0.749, 2.582, 11.502], [3.912, 7.176, 11.419], [2.218, 7.992, 5.394], [10.269, 2.79, 17.777], [7.929, 3.035, 12.245], [8.254, 5.712, 6.358], [1.581, 0.471, 10.211], [6.946, 0.243, 7.294], [1.256, 1.058, 11.712], [9.448, 9.066, 24.039], [2.444, 2.569, 22.471], [7.693, 4.973, 24.466], [7.697, 1.159, 22.951], [9.442, 2.571, 22.468], [4.195, 1.159, 22.954], [5.635, 5.46, 20.079], [7.693, 10.068, 20.896], [2.445, 7.817, 22.454], [0.696, 10.211, 24.471], [4.837, 7.45, 16.562], [7.699, 10.215, 24.472], [9.446, 5.29, 22.652], [5.947, 9.068, 24.043], [5.945, 10.544, 22.662], [0.698, 6.405, 22.934], [4.09, 5.137, 15.391], [8.091, 8.568, 14.732], [4.193, 10.214, 24.477], [0.728, 0.317, 20.903], [9.451, 7.817, 22.452], [2.447, 3.822, 24.052], [5.946, 3.826, 24.047], [7.694, 2.529, 24.423], [2.536, 5.476, 13.884], [9.444, 3.823, 24.05], [9.448, 10.544, 22.656], [7.125, 5.14, 18.099], [0.814, 4.476, 17.068], [8.17, 6.746, 18.862], [4.198, 2.527, 24.428], [4.238, 10.282, 20.538], [5.938, 9.269, 20.398], [0.696, 1.158, 22.95], [9.539, 4.352, 20.686], [9.72, 7.852, 19.667], [0.696, 7.769, 24.41], [9.608, 9.651, 20.561], [0.696, 4.967, 24.468], [1.046, 6.97, 19.099], [1.954, 8.672, 19.346], [2.761, 2.193, 19.766], [5.946, 5.29, 22.646], [7.699, 7.775, 24.405], [5.941, 2.57, 22.467], [2.448, 5.287, 22.654], [2.373, 10.637, 19.762], [7.697, 6.408, 22.932], [0.726, 5.912, 20.891], [4.198, 4.972, 24.468], [5.542, 8.32, 14.039], [2.446, 9.066, 24.042], [9.12, 4.301, 16.249], [9.63, 7.909, 15.849], [0.692, 2.524, 24.424], [6.348, 7.469, 19.56], [0.632, 3.288, 20.74], [1.969, 5.086, 18.824], [5.948, 7.82, 22.453], [9.6, 10.526, 18.82], [6.244, 2.604, 18.367], [1.64, 0.547, 17.862], [0.921, 1.564, 15.636], [4.144, 6.371, 20.866], [4.2, 7.774, 24.405], [4.325, 1.269, 17.521], [2.325, 4.187, 20.659], [2.446, 10.542, 22.658], [3.327, 10.081, 15.659], [4.449, 3.855, 20.376], [4.197, 6.406, 22.933], [8.521, 4.916, 14.437], [4.151, 4.946, 12.732], [6.308, 0.923, 17.38], [1.487, 5.837, 12.289], [8.382, 3.057, 19.701], [6.868, 6.187, 14.97], [4.693, 5.016, 18.134], [2.665, 1.442, 16.106], [8.234, 3.442, 17.887], [1.355, 4.617, 15.205], [2.726, 7.38, 14.537], [9.682, 6.42, 14.522], [4.126, 3.026, 18.514], [10.148, 9.829, 16.174], [6.115, 0.772, 15.538], [3.678, 2.386, 14.869], [0.539, 6.711, 17.157], [2.544, 3.142, 17.185], [5.604, 2.416, 14.451], [6.27, 3.717, 15.957], [7.707, 5.676, 20.81], [4.074, 8.43, 15.204], [0.075, 0.201, 12.406], [6.288, 9.969, 18.507], [9.619, 5.169, 18.814], [5.485, 5.45, 16.402], [-0.205, 0.819, 17.27], [8.281, 7.604, 17.179]]}, "run_times": ["melt and quench of 2 cells with the learned potential PET-MAD, 64 runs (171 atoms): 3,361 to 6,929 s each on 4 vCPUs (AMD EPYC, Intel Xeon).", "r²SCAN relaxation, 128 runs (171 atoms): 155 to 892 s each on 16 vCPUs (AMD EPYC, Intel Xeon).", "HSE06 single point, 4 runs (171 atoms): 633 to 824 s each on 16 vCPUs (AMD EPYC, Intel Xeon)."]}